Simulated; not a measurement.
{"formula": "SrMg2InGa", "space_group": "I4mm", "property": "optical response and colour of a metal", "method": {"name": "r²SCAN", "program": "dft", "known_error": "In our tests on 21 metals, its reflectance near 633 nm missed the measured one by 4 percentage points in the median, but by 19 to 28 in copper, TiN and AuAl₂, and in an earlier test by 38 in VN."}, "notes": ["The spectrum is that of independent particles, without local fields or spin–orbit coupling. The free electrons' damping isn't calculated, but taken as 0.1 eV. The transitions between bands are smeared by 0.1 eV, and their lifetimes, which would smooth peaks and dips, are left out.", "A reflectance is a flat surface's at normal incidence, and the colour is that of its mirror reflection in daylight. They and ε are means over polarisations. The film is free-standing and has that mean ε, and the sunlight is AM1.5G. The sphere is far smaller than the wavelength, and a value for a range is a mean over photon energy. The dip is the lowest clear local minimum from 390 to 750 nm, and its place is only rough.", "The lowest plasmon is taken as the first energy at which ε₁ rises through zero with an ε₂ under 2, or under 5 if that zero is sharp. The strongest peak of energy loss can lie far higher. Over 8 eV ε₁ often grazes zero, so the plasmon can be many eV wide, and another zero could have counted. Its energy hasn't been tested against measurement."], "values": {"unscreened_plasma_energy_of_free_electrons_eV": 5.0, "least_unscreened_plasma_energy_over_polarisations_eV": 4.61, "polarisation_of_plasmon_and_onset": "along c", "lowest_plasmon_eV": 11.37, "interband_onset_eV": null, "reflectance_percent": {"450 nm": 41, "550 nm": 63, "633 nm": 68, "650 nm": 67}, "permittivity_at_633_nm": {"ε1": -12, "ε2": 23}, "dip_in_reflectance": {"wavelength_nm": 440, "reflectance_percent": 39}, "interband_ε2": {"0.5 eV": 26, "0.75 eV": 15, "1 eV": 13, "1.25 eV": 11, "1.5 eV": 21, "2 eV": 20, "3 eV": 14, "5 eV": 3.6}, "plasmonic_quality_−ε1/ε2_at_633_nm": 0.53, "colour_CIELAB": {"L*": 83, "a*": -2, "b*": 18, "C*": 18}, "sunlight_absorbed_by_an_opaque_piece_percent": 41, "daylight_through_a_10_nm_film_percent": 29, "width_of_hyperbolic_range_eV": 0.0, "absorption_of_a_small_sphere_in_water_um2_per_um3": {"400 to 700 nm": 19, "700 to 1350 nm": 6.2}, "mean_interband_ε2_from_800_to_2500_nm": 16}, "structure": {"cell": {"a": 4.629, "c": 12.149}, "sites": [["Sr", "2a", 0, 0, 0], ["Mg", "4b", 0, 0.5, 0.2373], ["In", "2a", 0, 0, 0.389], ["Ga", "2a", 0, 0, 0.6086]], "relaxed_in": "r²SCAN", "starting_structure": "a calculated one from the Open Quantum Materials Database"}, "ground_state": {"method": "r²SCAN", "program": "dft", "energy_above_hull_meV_per_atom": 4, "magnetic_order": "none"}, "notes_on_the_results": {"notes": ["The free electrons' plasma energy is 5.00 eV (4.6 across c and 5.7 along c). The plasmon is given for light polarised along c, where the crystal conducts best. That polarisation's ε₁ first rises through zero at 1.38 eV, but with an ε₂ of 16 that is too damped to count as a plasmon. The lowest zero that is sharp, or has little loss, is the plasmon at 11.37 eV.", "Up to 8 eV, the mean ε₂ of the transitions between bands has local peaks of 34 at 1.8 eV and 15 at 3.1 eV. For light polarised along c, the ε₂ of the transitions between bands is already over 1 at 0.3 eV, the lowest energy that is looked at, so no onset is given. A clear window, in which it stays under 1 just above the plasmon, is looked for only where the plasmon lies under 5 eV.", "At 633 nm, depending on the polarisation, it reflects 66% across c and 71% along c, a contrast of 5 points.", "Between 0.5 and 5 eV, a small sphere of it in water absorbs with its most prominent peak at 2.65 eV, where its cross-section for each volume is 34 μm² per μm³ and ε is −2.3 + 7.1i for the polarisation that absorbs most. By 5 eV that cross-section has risen further, to 144. The sphere's plasmon needs ε₁ near −3.5 and a small ε₂.", "From 2.75 eV to 3.11 eV, ε₁ is negative for one polarisation and positive for another, and that is the widest of several such stretches. But to count as hyperbolic it has to be larger in size than ε₂ in both, and no such range is 0.05 eV wide. Within that stretch it comes nearest at 2.98 eV, where ε is 4.5 + 13i across c and −5.5 + 16i along c."]}, "run_times": {"this_property": ["r²SCAN single point with independent-particle optics (5 atoms, 512 k-points, 42 empty bands, k·p interpolation between the k-points): 3.7 min on 4 vCPUs (AMD EPYC)."]}}